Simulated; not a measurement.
{"material": "amorphous Lu₀.₇Si₀.₃O₁.₆₅ on GaN", "family": "amorphous insulators on GaN and silicon carbide", "design": {"channel": "GaN", "host": "Lu", "guest": "Si", "share": 0.3, "nitrogen": 0}, "what": "one periodic stack of amorphous Lu₀.₇Si₀.₃O₁.₆₅ and GaN(0001), with two interfaces", "formula": "Ga120Lu28H18N120O75Si12", "method": "Quenched from the melt with the learned potential PET-MAD, and partly relaxed in r²SCAN with the channel's inner planes held. The barriers use this stack's line-up, HSE06 edges for the channel, and dielectric-dependent PBE0 edges for the vibrating glass. The channel is two mirrored halves, whose backs are capped with hydrogen and face each other across a gap.", "check_against_measurements": {"summary": "Barriers for holes were compared with 18 photoemission values from three groups, mostly of simple oxides on GaN. A change of insulator within one group's values was 0.63 eV off, against 1.03 eV for predicting no change, but among the metal oxides alone it was hardly better than predicting no change. Barriers for electrons failed the same check (1.6 eV off, no better than no change), and oxynitrides, the interface's own dipole and the other properties are unchecked.", "properties": {"barrier for holes": {"bar": "missed, with an error in a change of 0.63 eV, where 0.5 was allowed and predicting no change gives 1.03", "least_change_taken_as_resolved": "0.65 eV"}}, "failed": {"barrier for electrons": "an error in a change of 1.63 eV, against a bar of 0.50 and 1.60 for predicting no change"}}, "known_limit": "Against 12 measured cases on GaN and SiC, ten of this method's conduction edges were within about 0.8 eV, as often high as low. MgO's was about 3 eV too low, and that of an oxide of Al and Ti 1.5 eV too high. So a change in the barrier for electrons between insulators was no better than predicting none.", "caveats": ["By our own rule, a cell is partly crystallised if its cations' strongest Bragg peak is over half a perfect crystal's. Glassy ones have 0.15 to 0.4 of it, and some lie between.", "The hybrid's gaps of these glasses can miss those of real films by about 2 eV either way. Silica's is 9.9 eV against a measured 8.9 (Afanas'ev and Stesmans, 2000), and MgO's barriers on GaN are 2.3 eV for holes and 0.1 for electrons, against a measured 1.2 and 2.8 (Supardan and colleagues, 2019)."], "quench_ps": 13.8, "partly_crystallised": false, "strongest_bragg_peak_of_the_cations": 0.337, "barriers_ev": {"electrons": 2.044, "holes": 1.39}, "r2scan_gap_at_one_k_point_ev": 2.114, "largest_force_left_ev_angstrom": 0.462, "structure_from_learned_potential": {"lattice_angstrom": [[9.567, 5.524, 0.0], [-9.567, 5.524, 0.0], [0.0, 0.0, 45.154]], "sites_fractional": [["Ga", 0.9979, 0.4993, 0.6219], ["Ga", 0.1544, 0.8274, 0.6231], ["Ga", 0.9928, 0.0, 0.617], ["Ga", 0.1613, 0.3342, 0.6203], ["Ga", 0.3303, 0.6716, 0.6202], ["Ga", 0.3231, 0.1639, 0.6226], ["Ga", 0.4911, 0.495, 0.6205], ["Ga", 0.662, 0.8359, 0.6207], ["Ga", 0.4996, 0.0046, 0.6239], ["Ga", 0.6585, 0.334, 0.6233], ["Ga", 0.8258, 0.6652, 0.613], ["Ga", 0.8294, 0.1658, 0.6221], ["N", 0.1612, 0.6668, 0.6068], ["N", 0.3248, 0.9975, 0.6095], ["N", 0.1633, 0.168, 0.6061], ["N", 0.3273, 0.5014, 0.607], ["N", 0.4977, 0.8386, 0.6067], ["N", 0.4908, 0.328, 0.6075], ["N", 0.6586, 0.6647, 0.6065], ["N", 0.8267, 0.9998, 0.6056], ["N", 0.6639, 0.1706, 0.608], ["N", 0.828, 0.4984, 0.6076], ["N", 0.9939, 0.832, 0.6062], ["N", 0.9947, 0.3322, 0.607], ["Ga", 0.1661, 0.6667, 0.5639], ["Ga", 0.3329, 0.9998, 0.5651], ["Ga", 0.1679, 0.168, 0.5632], ["Ga", 0.3322, 0.5003, 0.5637], ["Ga", 0.4996, 0.8348, 0.5639], ["Ga", 0.4989, 0.3319, 0.5641], ["Ga", 0.6638, 0.6667, 0.5627], ["Ga", 0.8317, 0.0004, 0.5631], ["Ga", 0.666, 0.1666, 0.5647], ["Ga", 0.8327, 0.4972, 0.5634], ["Ga", 0.0017, 0.8344, 0.5625], ["Ga", 0.9991, 0.3327, 0.5639], ["N", 0.0, 0.5, 0.5497], ["N", 0.1667, 0.8333, 0.5497], ["N", 0.0, 0.0, 0.5497], ["N", 0.1667, 0.3333, 0.5497], ["N", 0.3333, 0.6667, 0.5497], ["N", 0.3333, 0.1667, 0.5497], ["N", 0.5, 0.5, 0.5497], ["N", 0.6667, 0.8333, 0.5497], ["N", 0.5, 0.0, 0.5497], ["N", 0.6667, 0.3333, 0.5497], ["N", 0.8333, 0.6667, 0.5497], ["N", 0.8333, 0.1667, 0.5497], ["Ga", 0.0, 0.5, 0.5063], ["Ga", 0.1667, 0.8333, 0.5063], ["Ga", 0.0, 0.0, 0.5063], ["Ga", 0.1667, 0.3333, 0.5063], ["Ga", 0.3333, 0.6667, 0.5063], ["Ga", 0.3333, 0.1667, 0.5063], ["Ga", 0.5, 0.5, 0.5063], ["Ga", 0.6667, 0.8333, 0.5063], ["Ga", 0.5, 0.0, 0.5063], ["Ga", 0.6667, 0.3333, 0.5063], ["Ga", 0.8333, 0.6667, 0.5063], ["Ga", 0.8333, 0.1667, 0.5063], ["N", 0.1667, 0.6667, 0.4922], ["N", 0.3333, 1.0, 0.4922], ["N", 0.1667, 0.1667, 0.4922], ["N", 0.3333, 0.5, 0.4922], ["N", 0.5, 0.8333, 0.4922], ["N", 0.5, 0.3333, 0.4922], ["N", 0.6667, 0.6667, 0.4922], ["N", 0.8333, 1.0, 0.4922], ["N", 0.6667, 0.1667, 0.4922], ["N", 0.8333, 0.5, 0.4922], ["N", 0.0, 0.8333, 0.4922], ["N", 1.0, 0.3333, 0.4922], ["Ga", 0.1667, 0.6667, 0.4488], ["Ga", 0.3333, 1.0, 0.4488], ["Ga", 0.1667, 0.1667, 0.4488], ["Ga", 0.3333, 0.5, 0.4488], ["Ga", 0.5, 0.8333, 0.4488], ["Ga", 0.5, 0.3333, 0.4488], ["Ga", 0.6667, 0.6667, 0.4488], ["Ga", 0.8333, 1.0, 0.4488], ["Ga", 0.6667, 0.1667, 0.4488], ["Ga", 0.8333, 0.5, 0.4488], ["Ga", 0.0, 0.8333, 0.4488], ["Ga", 1.0, 0.3333, 0.4488], ["N", 0.0, 0.5, 0.4346], ["N", 0.1667, 0.8333, 0.4346], ["N", 0.0, 0.0, 0.4346], ["N", 0.1667, 0.3333, 0.4346], ["N", 0.3333, 0.6667, 0.4346], ["N", 0.3333, 0.1667, 0.4346], ["N", 0.5, 0.5, 0.4346], ["N", 0.6667, 0.8333, 0.4346], ["N", 0.5, 0.0, 0.4346], ["N", 0.6667, 0.3333, 0.4346], ["N", 0.8333, 0.6667, 0.4346], ["N", 0.8333, 0.1667, 0.4346], ["Ga", 0.0, 0.5, 0.3913], ["Ga", 0.1667, 0.8333, 0.3913], ["Ga", 0.0, 0.0, 0.3913], ["Ga", 0.1667, 0.3333, 0.3913], ["Ga", 0.3333, 0.6667, 0.3913], ["Ga", 0.3333, 0.1667, 0.3913], ["Ga", 0.5, 0.5, 0.3913], ["Ga", 0.6667, 0.8333, 0.3913], ["Ga", 0.5, 0.0, 0.3913], ["Ga", 0.6667, 0.3333, 0.3913], ["Ga", 0.8333, 0.6667, 0.3913], ["Ga", 0.8333, 0.1667, 0.3913], ["N", 0.1667, 0.6667, 0.3771], ["N", 0.3333, 1.0, 0.3771], ["N", 0.1667, 0.1667, 0.3771], ["N", 0.3333, 0.5, 0.3771], ["N", 0.5, 0.8333, 0.3771], ["N", 0.5, 0.3333, 0.3771], ["N", 0.6667, 0.6667, 0.3771], ["N", 0.8333, 1.0, 0.3771], ["N", 0.6667, 0.1667, 0.3771], ["N", 0.8333, 0.5, 0.3771], ["N", 0.0, 0.8333, 0.3771], ["N", 1.0, 0.3333, 0.3771], ["H", 0.3333, 1.0, 0.3545], ["H", 0.1667, 0.1667, 0.3545], ["H", 0.3333, 0.5, 0.3545], ["H", 0.5, 0.8333, 0.3545], ["H", 0.6667, 0.6667, 0.3545], ["H", 0.6667, 0.1667, 0.3545], ["H", 0.8333, 0.5, 0.3545], ["H", 0.0, 0.8333, 0.3545], ["H", 1.0, 0.3333, 0.3545], ["Ga", 0.9974, 0.4996, 0.9989], ["Ga", 0.1705, 0.8371, 0.0006], ["Ga", 0.0006, 0.0044, 0.9986], ["Ga", 0.1781, 0.3398, 0.0019], ["Ga", 0.3333, 0.667, 0.9991], ["Ga", 0.3361, 0.1645, 0.0041], ["Ga", 0.5073, 0.5012, 0.0029], ["Ga", 0.6691, 0.8357, 0.9992], ["Ga", 0.5031, 0.0001, 0.0007], ["Ga", 0.6654, 0.3337, 0.9997], ["Ga", 0.8354, 0.6694, 0.9976], ["Ga", 0.8355, 0.1677, 0.9999], ["N", 0.1644, 0.6662, 0.0131], ["N", 0.3357, 0.9972, 0.016], ["N", 0.1699, 0.1691, 0.0147], ["N", 0.3409, 0.5062, 0.0153], ["N", 0.4999, 0.8318, 0.0135], ["N", 0.5023, 0.3311, 0.0161], ["N", 0.6734, 0.6726, 0.0145], ["N", 0.8329, 0.0023, 0.0143], ["N", 0.6694, 0.1674, 0.0142], ["N", 0.8327, 0.5025, 0.0136], ["N", 0.0025, 0.8369, 0.0128], ["N", 0.0051, 0.3353, 0.013], ["Ga", 0.1663, 0.6664, 0.057], ["Ga", 0.3336, 0.9989, 0.0585], ["Ga", 0.1663, 0.1664, 0.0578], ["Ga", 0.3346, 0.5014, 0.0581], ["Ga", 0.5002, 0.8328, 0.057], ["Ga", 0.5011, 0.3332, 0.0585], ["Ga", 0.6687, 0.6684, 0.0574], ["Ga", 0.8331, 0.0002, 0.0572], ["Ga", 0.667, 0.1668, 0.0573], ["Ga", 0.8331, 0.5009, 0.0569], ["Ga", 0.9998, 0.8336, 0.0566], ["Ga", 0.0003, 0.3336, 0.0571], ["N", 0.0, 0.5, 0.0717], ["N", 0.1667, 0.8333, 0.0717], ["N", 0.0, 0.0, 0.0717], ["N", 0.1667, 0.3333, 0.0717], ["N", 0.3333, 0.6667, 0.0717], ["N", 0.3333, 0.1667, 0.0717], ["N", 0.5, 0.5, 0.0717], ["N", 0.6667, 0.8333, 0.0717], ["N", 0.5, 0.0, 0.0717], ["N", 0.6667, 0.3333, 0.0717], ["N", 0.8333, 0.6667, 0.0717], ["N", 0.8333, 0.1667, 0.0717], ["Ga", 0.0, 0.5, 0.115], ["Ga", 0.1667, 0.8333, 0.115], ["Ga", 0.0, 0.0, 0.115], ["Ga", 0.1667, 0.3333, 0.115], ["Ga", 0.3333, 0.6667, 0.115], ["Ga", 0.3333, 0.1667, 0.115], ["Ga", 0.5, 0.5, 0.115], ["Ga", 0.6667, 0.8333, 0.115], ["Ga", 0.5, 0.0, 0.115], ["Ga", 0.6667, 0.3333, 0.115], ["Ga", 0.8333, 0.6667, 0.115], ["Ga", 0.8333, 0.1667, 0.115], ["N", 0.1667, 0.6667, 0.1292], ["N", 0.3333, 1.0, 0.1292], ["N", 0.1667, 0.1667, 0.1292], ["N", 0.3333, 0.5, 0.1292], ["N", 0.5, 0.8333, 0.1292], ["N", 0.5, 0.3333, 0.1292], ["N", 0.6667, 0.6667, 0.1292], ["N", 0.8333, 1.0, 0.1292], ["N", 0.6667, 0.1667, 0.1292], ["N", 0.8333, 0.5, 0.1292], ["N", 0.0, 0.8333, 0.1292], ["N", 1.0, 0.3333, 0.1292], ["Ga", 0.1667, 0.6667, 0.1726], ["Ga", 0.3333, 1.0, 0.1726], ["Ga", 0.1667, 0.1667, 0.1726], ["Ga", 0.3333, 0.5, 0.1726], ["Ga", 0.5, 0.8333, 0.1726], ["Ga", 0.5, 0.3333, 0.1726], ["Ga", 0.6667, 0.6667, 0.1726], ["Ga", 0.8333, 1.0, 0.1726], ["Ga", 0.6667, 0.1667, 0.1726], ["Ga", 0.8333, 0.5, 0.1726], ["Ga", 0.0, 0.8333, 0.1726], ["Ga", 1.0, 0.3333, 0.1726], ["N", 0.0, 0.5, 0.1867], ["N", 0.1667, 0.8333, 0.1867], ["N", 0.0, 0.0, 0.1867], ["N", 0.1667, 0.3333, 0.1867], ["N", 0.3333, 0.6667, 0.1867], ["N", 0.3333, 0.1667, 0.1867], ["N", 0.5, 0.5, 0.1867], ["N", 0.6667, 0.8333, 0.1867], ["N", 0.5, 0.0, 0.1867], ["N", 0.6667, 0.3333, 0.1867], ["N", 0.8333, 0.6667, 0.1867], ["N", 0.8333, 0.1667, 0.1867], ["Ga", 0.0, 0.5, 0.2301], ["Ga", 0.1667, 0.8333, 0.2301], ["Ga", 0.0, 0.0, 0.2301], ["Ga", 0.1667, 0.3333, 0.2301], ["Ga", 0.3333, 0.6667, 0.2301], ["Ga", 0.3333, 0.1667, 0.2301], ["Ga", 0.5, 0.5, 0.2301], ["Ga", 0.6667, 0.8333, 0.2301], ["Ga", 0.5, 0.0, 0.2301], ["Ga", 0.6667, 0.3333, 0.2301], ["Ga", 0.8333, 0.6667, 0.2301], ["Ga", 0.8333, 0.1667, 0.2301], ["N", 0.1667, 0.6667, 0.2442], ["N", 0.3333, 1.0, 0.2442], ["N", 0.1667, 0.1667, 0.2442], ["N", 0.3333, 0.5, 0.2442], ["N", 0.5, 0.8333, 0.2442], ["N", 0.5, 0.3333, 0.2442], ["N", 0.6667, 0.6667, 0.2442], ["N", 0.8333, 1.0, 0.2442], ["N", 0.6667, 0.1667, 0.2442], ["N", 0.8333, 0.5, 0.2442], ["N", 0.0, 0.8333, 0.2442], ["N", 1.0, 0.3333, 0.2442], ["H", 0.3333, 1.0, 0.2668], ["H", 0.1667, 0.1667, 0.2668], ["H", 0.3333, 0.5, 0.2668], ["H", 0.5, 0.8333, 0.2668], ["H", 0.6667, 0.6667, 0.2668], ["H", 0.6667, 0.1667, 0.2668], ["H", 0.8333, 0.5, 0.2668], ["H", 0.0, 0.8333, 0.2668], ["H", 1.0, 0.3333, 0.2668], ["O", 0.8201, 0.3252, 0.9099], ["Si", 0.6414, 0.7518, 0.8666], ["Lu", 0.8605, 0.9732, 0.809], ["O", 0.9942, 0.0389, 0.9603], ["Lu", 0.8793, 0.5562, 0.7827], ["O", 0.061, 0.4211, 0.835], ["O", 0.3525, 0.147, 0.9635], ["O", 0.6664, 0.8278, 0.6609], ["O", 0.3318, 0.2739, 0.7356], ["O", 0.539, 0.8111, 0.8516], ["O", 0.296, 0.6397, 0.9591], ["O", 0.0634, 0.932, 0.8345], ["O", 0.6683, 0.7966, 0.7224], ["O", 0.6779, 0.3171, 0.9592], ["O", 0.6432, 0.3426, 0.6636], ["Si", 0.1195, 0.3214, 0.819], ["O", 0.6541, 0.7961, 0.9004], ["O", 0.7837, 0.3382, 0.7811], ["Lu", 0.6518, 0.6582, 0.9357], ["O", 0.7871, 0.8313, 0.8491], ["O", 0.3449, 0.6914, 0.6607], ["O", 0.781, 0.6368, 0.8122], ["O", 0.9847, 0.6064, 0.8276], ["Lu", 0.9288, 0.7357, 0.8575], ["Lu", 0.3157, 0.843, 0.684], ["O", 0.4038, 0.6927, 0.7678], ["O", 0.3188, 0.55, 0.7121], ["Si", 0.7007, 0.6663, 0.7245], ["Lu", 0.4919, 0.163, 0.8809], ["Lu", 0.096, 0.0723, 0.8762], ["O", 0.9804, 0.9348, 0.7713], ["O", 0.207, 0.2072, 0.9106], ["Lu", 0.269, 0.9772, 0.8212], ["O", 0.1227, 0.8008, 0.6633], ["O", 0.9585, 0.4729, 0.9583], ["Si", 0.8196, 0.3331, 0.9456], ["O", 0.4953, 0.0328, 0.8411], ["Lu", 0.4284, 0.6582, 0.8124], ["O", 0.414, 0.5348, 0.922], ["Lu", 0.3896, 0.3238, 0.9351], ["O", 0.1428, 0.4473, 0.9155], ["Lu", 0.123, 0.151, 0.7496], ["O", 0.512, 0.5161, 0.7928], ["O", 0.8443, 0.6848, 0.9563], ["Si", 0.0722, 0.8683, 0.7578], ["Lu", 0.4927, 0.6535, 0.6839], ["O", 0.3278, 0.1555, 0.7928], ["Lu", 0.9659, 0.6238, 0.6929], ["O", 0.1541, 0.6537, 0.71], ["Lu", 0.3912, 0.0898, 0.7493], ["O", 0.8906, 0.3862, 0.7148], ["O", 0.7364, 0.6376, 0.7583], ["Lu", 0.3533, 0.4718, 0.7501], ["O", 0.7418, 0.6047, 0.8864], ["O", 0.4789, 0.4866, 0.6605], ["O", 0.5365, 0.5799, 0.8579], ["O", 0.6029, 0.0292, 0.8902], ["Lu", 0.0017, 0.4461, 0.8854], ["O", 0.1683, 0.2563, 0.8448], ["O", 0.2272, 0.3704, 0.9608], ["O", 0.3223, 0.1353, 0.855], ["Si", 0.1262, 0.1539, 0.6735], ["Lu", 0.2306, 0.7157, 0.7528], ["O", 0.915, 0.0928, 0.899], ["Lu", 0.694, 0.2085, 0.6897], ["O", 0.4978, 0.021, 0.779], ["O", 0.5474, 0.5293, 0.7189], ["O", 0.1086, 0.3402, 0.7418], ["O", 0.1715, 0.9828, 0.7333], ["Lu", 0.0454, 0.2074, 0.934], ["O", 0.1996, 0.8698, 0.9583], ["Si", 0.3508, 0.0095, 0.9481], ["O", 0.4982, 0.0171, 0.6644], ["Lu", 0.725, 0.9949, 0.9236], ["O", 0.2607, 0.6934, 0.8245], ["O", 0.7421, 0.0608, 0.8377], ["O", 0.659, 0.7857, 0.7938], ["O", 0.9999, 0.0155, 0.6575], ["Si", 0.2758, 0.5139, 0.9383], ["Lu", 0.3795, 0.3108, 0.8244], ["Si", 0.603, 0.4793, 0.872], ["O", 0.5856, 0.3721, 0.8455], ["O", 0.9947, 0.4923, 0.6618], ["Lu", 0.107, 0.4398, 0.6965], ["O", 0.7622, 0.0619, 0.7788], ["Lu", 0.0208, 0.7501, 0.9281], ["O", 0.4809, 0.9936, 0.9598], ["Si", 0.6712, 0.6453, 0.7907], ["O", 0.0473, 0.1222, 0.7054], ["O", 0.0202, 0.6344, 0.8905], ["Si", 0.1042, 0.5738, 0.8174], ["Si", 0.5979, 0.9813, 0.8565], ["O", 0.5414, 0.2143, 0.7183], ["O", 0.3963, 0.8955, 0.7282], ["O", 0.5242, 0.3661, 0.8985], ["Lu", 0.6648, 0.1506, 0.8045], ["O", 0.1893, 0.8629, 0.7799], ["O", 0.9953, 0.7066, 0.7466], ["Lu", 0.4735, 0.3319, 0.6931], ["O", 0.2806, 0.169, 0.666], ["O", 0.2664, 0.4326, 0.8028], ["Lu", 0.8893, 0.2636, 0.7519], ["O", 0.5399, 0.4856, 0.9643], ["O", 0.7436, 0.0817, 0.7212], ["Lu", 0.5875, 0.9146, 0.7518], ["O", 0.6688, 0.8354, 0.9584], ["O", 0.356, 0.0384, 0.9134], ["O", 0.0083, 0.8716, 0.8959], ["O", 0.0193, 0.2019, 0.7959], ["O", 0.8335, 0.1917, 0.9568], ["O", 0.8194, 0.146, 0.6624], ["Lu", 0.8176, 0.9843, 0.6889], ["O", 0.0767, 0.5425, 0.7821], ["O", 0.8114, 0.685, 0.7], ["O", 0.1428, 0.3042, 0.6621]]}, "structure_after_r2scan": {"lattice_angstrom": [[9.567, 5.524, 0.0], [-9.567, 5.524, 0.0], [0.0, 0.0, 45.154]], "sites_fractional": [["Ga", 0.0036, 0.4979, 0.623], ["Ga", 0.1623, 0.8274, 0.6236], ["Ga", 0.9981, 0.9993, 0.6169], ["Ga", 0.1652, 0.3316, 0.6212], ["Ga", 0.3358, 0.669, 0.6217], ["Ga", 0.3297, 0.1629, 0.6225], ["Ga", 0.4955, 0.493, 0.6217], ["Ga", 0.6664, 0.8345, 0.6212], ["Ga", 0.504, 0.0039, 0.6233], ["Ga", 0.6658, 0.3323, 0.6236], ["Ga", 0.8301, 0.6641, 0.6144], ["Ga", 0.833, 0.1632, 0.6221], ["N", 0.1671, 0.6655, 0.6075], ["N", 0.3293, 0.9969, 0.6089], ["N", 0.1688, 0.1677, 0.6062], ["N", 0.3315, 0.4988, 0.6076], ["N", 0.5014, 0.8359, 0.6071], ["N", 0.4973, 0.3276, 0.6079], ["N", 0.6622, 0.6628, 0.607], ["N", 0.831, 0.9978, 0.6057], ["N", 0.6692, 0.1694, 0.6076], ["N", 0.8344, 0.4984, 0.608], ["N", 0.9991, 0.8305, 0.6067], ["N", 0.9995, 0.3306, 0.6074], ["Ga", 0.167, 0.6665, 0.5645], ["Ga", 0.3332, 0.9997, 0.5651], ["Ga", 0.1686, 0.1684, 0.5634], ["Ga", 0.3327, 0.5001, 0.5643], ["Ga", 0.4998, 0.8343, 0.5643], ["Ga", 0.4996, 0.332, 0.5645], ["Ga", 0.6644, 0.6664, 0.5633], ["Ga", 0.832, 0.0002, 0.5633], ["Ga", 0.6667, 0.1666, 0.5647], ["Ga", 0.8335, 0.4974, 0.5638], ["Ga", 0.0019, 0.8338, 0.5629], ["Ga", 0.9998, 0.3327, 0.5644], ["N", 0.0, 0.5, 0.5497], ["N", 0.1667, 0.8333, 0.5497], ["N", 0.0, 0.0, 0.5497], ["N", 0.1667, 0.3333, 0.5497], ["N", 0.3333, 0.6667, 0.5497], ["N", 0.3333, 0.1667, 0.5497], ["N", 0.5, 0.5, 0.5497], ["N", 0.6667, 0.8333, 0.5497], ["N", 0.5, 0.0, 0.5497], ["N", 0.6667, 0.3333, 0.5497], ["N", 0.8333, 0.6667, 0.5497], ["N", 0.8333, 0.1667, 0.5497], ["Ga", 0.0, 0.5, 0.5063], ["Ga", 0.1667, 0.8333, 0.5063], ["Ga", 0.0, 0.0, 0.5063], ["Ga", 0.1667, 0.3333, 0.5063], ["Ga", 0.3333, 0.6667, 0.5063], ["Ga", 0.3333, 0.1667, 0.5063], ["Ga", 0.5, 0.5, 0.5063], ["Ga", 0.6667, 0.8333, 0.5063], ["Ga", 0.5, 0.0, 0.5063], ["Ga", 0.6667, 0.3333, 0.5063], ["Ga", 0.8333, 0.6667, 0.5063], ["Ga", 0.8333, 0.1667, 0.5063], ["N", 0.1667, 0.6667, 0.4922], ["N", 0.3333, 1.0, 0.4922], ["N", 0.1667, 0.1667, 0.4922], ["N", 0.3333, 0.5, 0.4922], ["N", 0.5, 0.8333, 0.4922], ["N", 0.5, 0.3333, 0.4922], ["N", 0.6667, 0.6667, 0.4922], ["N", 0.8333, 1.0, 0.4922], ["N", 0.6667, 0.1667, 0.4922], ["N", 0.8333, 0.5, 0.4922], ["N", 0.0, 0.8333, 0.4922], ["N", 1.0, 0.3333, 0.4922], ["Ga", 0.1667, 0.6667, 0.4488], ["Ga", 0.3333, 1.0, 0.4488], ["Ga", 0.1667, 0.1667, 0.4488], ["Ga", 0.3333, 0.5, 0.4488], ["Ga", 0.5, 0.8333, 0.4488], ["Ga", 0.5, 0.3333, 0.4488], ["Ga", 0.6667, 0.6667, 0.4488], ["Ga", 0.8333, 1.0, 0.4488], ["Ga", 0.6667, 0.1667, 0.4488], ["Ga", 0.8333, 0.5, 0.4488], ["Ga", 0.0, 0.8333, 0.4488], ["Ga", 1.0, 0.3333, 0.4488], ["N", 0.0, 0.5, 0.4346], ["N", 0.1667, 0.8333, 0.4346], ["N", 0.0, 0.0, 0.4346], ["N", 0.1667, 0.3333, 0.4346], ["N", 0.3333, 0.6667, 0.4346], ["N", 0.3333, 0.1667, 0.4346], ["N", 0.5, 0.5, 0.4346], ["N", 0.6667, 0.8333, 0.4346], ["N", 0.5, 0.0, 0.4346], ["N", 0.6667, 0.3333, 0.4346], ["N", 0.8333, 0.6667, 0.4346], ["N", 0.8333, 0.1667, 0.4346], ["Ga", 0.0, 0.5, 0.3913], ["Ga", 0.1667, 0.8333, 0.3913], ["Ga", 0.0, 0.0, 0.3913], ["Ga", 0.1667, 0.3333, 0.3913], ["Ga", 0.3333, 0.6667, 0.3913], ["Ga", 0.3333, 0.1667, 0.3913], ["Ga", 0.5, 0.5, 0.3913], ["Ga", 0.6667, 0.8333, 0.3913], ["Ga", 0.5, 0.0, 0.3913], ["Ga", 0.6667, 0.3333, 0.3913], ["Ga", 0.8333, 0.6667, 0.3913], ["Ga", 0.8333, 0.1667, 0.3913], ["N", 0.1667, 0.6667, 0.3771], ["N", 0.3333, 1.0, 0.3771], ["N", 0.1667, 0.1667, 0.3771], ["N", 0.3333, 0.5, 0.3771], ["N", 0.5, 0.8333, 0.3771], ["N", 0.5, 0.3333, 0.3771], ["N", 0.6667, 0.6667, 0.3771], ["N", 0.8333, 1.0, 0.3771], ["N", 0.6667, 0.1667, 0.3771], ["N", 0.8333, 0.5, 0.3771], ["N", 0.0, 0.8333, 0.3771], ["N", 1.0, 0.3333, 0.3771], ["H", 0.3333, 1.0, 0.3545], ["H", 0.1667, 0.1667, 0.3545], ["H", 0.3333, 0.5, 0.3545], ["H", 0.5, 0.8333, 0.3545], ["H", 0.6667, 0.6667, 0.3545], ["H", 0.6667, 0.1667, 0.3545], ["H", 0.8333, 0.5, 0.3545], ["H", 0.0, 0.8333, 0.3545], ["H", 1.0, 0.3333, 0.3545], ["Ga", 0.9931, 0.4982, 0.9978], ["Ga", 0.1686, 0.8381, 0.9991], ["Ga", 0.9925, 0.0043, 0.9967], ["Ga", 0.1787, 0.3413, 0.0013], ["Ga", 0.3316, 0.6671, 0.999], ["Ga", 0.3316, 0.1625, 0.0034], ["Ga", 0.506, 0.5027, 0.0032], ["Ga", 0.6651, 0.8343, 0.0], ["Ga", 0.5007, 0.0007, 0.0008], ["Ga", 0.6606, 0.334, 0.0], ["Ga", 0.8343, 0.6694, 0.9976], ["Ga", 0.832, 0.17, 0.9998], ["N", 0.1612, 0.666, 0.0121], ["N", 0.3324, 0.9965, 0.0158], ["N", 0.1642, 0.1668, 0.0135], ["N", 0.3395, 0.5071, 0.0155], ["N", 0.4969, 0.8321, 0.0138], ["N", 0.4967, 0.3295, 0.0161], ["N", 0.6732, 0.6732, 0.015], ["N", 0.8297, 0.0038, 0.0141], ["N", 0.6662, 0.1688, 0.0145], ["N", 0.8305, 0.5014, 0.0136], ["N", 0.0018, 0.8403, 0.0119], ["N", 0.0048, 0.3369, 0.0123], ["Ga", 0.1656, 0.6665, 0.0565], ["Ga", 0.3331, 0.9987, 0.0582], ["Ga", 0.1652, 0.1659, 0.0572], ["Ga", 0.3344, 0.5015, 0.0581], ["Ga", 0.4997, 0.8328, 0.0571], ["Ga", 0.5003, 0.3327, 0.0585], ["Ga", 0.6689, 0.6685, 0.0576], ["Ga", 0.8329, 0.0004, 0.0571], ["Ga", 0.6665, 0.1669, 0.0574], ["Ga", 0.8329, 0.5008, 0.0568], ["Ga", 0.0, 0.8346, 0.0561], ["Ga", 0.0004, 0.3341, 0.0568], ["N", 0.0, 0.5, 0.0717], ["N", 0.1667, 0.8333, 0.0717], ["N", 0.0, 0.0, 0.0717], ["N", 0.1667, 0.3333, 0.0717], ["N", 0.3333, 0.6667, 0.0717], ["N", 0.3333, 0.1667, 0.0717], ["N", 0.5, 0.5, 0.0717], ["N", 0.6667, 0.8333, 0.0717], ["N", 0.5, 0.0, 0.0717], ["N", 0.6667, 0.3333, 0.0717], ["N", 0.8333, 0.6667, 0.0717], ["N", 0.8333, 0.1667, 0.0717], ["Ga", 0.0, 0.5, 0.115], ["Ga", 0.1667, 0.8333, 0.115], ["Ga", 0.0, 0.0, 0.115], ["Ga", 0.1667, 0.3333, 0.115], ["Ga", 0.3333, 0.6667, 0.115], ["Ga", 0.3333, 0.1667, 0.115], ["Ga", 0.5, 0.5, 0.115], ["Ga", 0.6667, 0.8333, 0.115], ["Ga", 0.5, 0.0, 0.115], ["Ga", 0.6667, 0.3333, 0.115], ["Ga", 0.8333, 0.6667, 0.115], ["Ga", 0.8333, 0.1667, 0.115], ["N", 0.1667, 0.6667, 0.1292], ["N", 0.3333, 1.0, 0.1292], ["N", 0.1667, 0.1667, 0.1292], ["N", 0.3333, 0.5, 0.1292], ["N", 0.5, 0.8333, 0.1292], ["N", 0.5, 0.3333, 0.1292], ["N", 0.6667, 0.6667, 0.1292], ["N", 0.8333, 1.0, 0.1292], ["N", 0.6667, 0.1667, 0.1292], ["N", 0.8333, 0.5, 0.1292], ["N", 0.0, 0.8333, 0.1292], ["N", 1.0, 0.3333, 0.1292], ["Ga", 0.1667, 0.6667, 0.1726], ["Ga", 0.3333, 1.0, 0.1726], ["Ga", 0.1667, 0.1667, 0.1726], ["Ga", 0.3333, 0.5, 0.1726], ["Ga", 0.5, 0.8333, 0.1726], ["Ga", 0.5, 0.3333, 0.1726], ["Ga", 0.6667, 0.6667, 0.1726], ["Ga", 0.8333, 1.0, 0.1726], ["Ga", 0.6667, 0.1667, 0.1726], ["Ga", 0.8333, 0.5, 0.1726], ["Ga", 0.0, 0.8333, 0.1726], ["Ga", 1.0, 0.3333, 0.1726], ["N", 0.0, 0.5, 0.1867], ["N", 0.1667, 0.8333, 0.1867], ["N", 0.0, 0.0, 0.1867], ["N", 0.1667, 0.3333, 0.1867], ["N", 0.3333, 0.6667, 0.1867], ["N", 0.3333, 0.1667, 0.1867], ["N", 0.5, 0.5, 0.1867], ["N", 0.6667, 0.8333, 0.1867], ["N", 0.5, 0.0, 0.1867], ["N", 0.6667, 0.3333, 0.1867], ["N", 0.8333, 0.6667, 0.1867], ["N", 0.8333, 0.1667, 0.1867], ["Ga", 0.0, 0.5, 0.2301], ["Ga", 0.1667, 0.8333, 0.2301], ["Ga", 0.0, 0.0, 0.2301], ["Ga", 0.1667, 0.3333, 0.2301], ["Ga", 0.3333, 0.6667, 0.2301], ["Ga", 0.3333, 0.1667, 0.2301], ["Ga", 0.5, 0.5, 0.2301], ["Ga", 0.6667, 0.8333, 0.2301], ["Ga", 0.5, 0.0, 0.2301], ["Ga", 0.6667, 0.3333, 0.2301], ["Ga", 0.8333, 0.6667, 0.2301], ["Ga", 0.8333, 0.1667, 0.2301], ["N", 0.1667, 0.6667, 0.2442], ["N", 0.3333, 1.0, 0.2442], ["N", 0.1667, 0.1667, 0.2442], ["N", 0.3333, 0.5, 0.2442], ["N", 0.5, 0.8333, 0.2442], ["N", 0.5, 0.3333, 0.2442], ["N", 0.6667, 0.6667, 0.2442], ["N", 0.8333, 1.0, 0.2442], ["N", 0.6667, 0.1667, 0.2442], ["N", 0.8333, 0.5, 0.2442], ["N", 0.0, 0.8333, 0.2442], ["N", 1.0, 0.3333, 0.2442], ["H", 0.3333, 1.0, 0.2668], ["H", 0.1667, 0.1667, 0.2668], ["H", 0.3333, 0.5, 0.2668], ["H", 0.5, 0.8333, 0.2668], ["H", 0.6667, 0.6667, 0.2668], ["H", 0.6667, 0.1667, 0.2668], ["H", 0.8333, 0.5, 0.2668], ["H", 0.0, 0.8333, 0.2668], ["H", 1.0, 0.3333, 0.2668], ["O", 0.7886, 0.3184, 0.9092], ["Si", 0.7128, 0.7629, 0.8677], ["Lu", 0.904, 0.9758, 0.8094], ["O", 0.9651, 0.0394, 0.9581], ["Lu", 0.9298, 0.5505, 0.783], ["O", 0.103, 0.3978, 0.8355], ["O", 0.3415, 0.1399, 0.9626], ["O", 0.6787, 0.8268, 0.6613], ["O", 0.3671, 0.2726, 0.7359], ["O", 0.6077, 0.8216, 0.8522], ["O", 0.3026, 0.6375, 0.9588], ["O", 0.1558, 0.9023, 0.8393], ["O", 0.7006, 0.7975, 0.7224], ["O", 0.6619, 0.3188, 0.959], ["O", 0.6652, 0.3427, 0.6639], ["Si", 0.1658, 0.3031, 0.8195], ["O", 0.7224, 0.8196, 0.9009], ["O", 0.826, 0.3331, 0.7813], ["Lu", 0.6634, 0.6638, 0.9363], ["O", 0.8569, 0.8402, 0.8493], ["O", 0.3548, 0.6803, 0.6623], ["O", 0.8349, 0.6369, 0.8113], ["O", 0.0224, 0.5792, 0.8279], ["Lu", 0.9839, 0.7205, 0.8571], ["Lu", 0.339, 0.8481, 0.6853], ["O", 0.4542, 0.6948, 0.7716], ["O", 0.3532, 0.5733, 0.7185], ["Si", 0.7296, 0.6645, 0.7245], ["Lu", 0.5611, 0.1769, 0.8848], ["Lu", 0.1968, 0.0533, 0.876], ["O", 0.0345, 0.9356, 0.7749], ["O", 0.2428, 0.2094, 0.9085], ["Lu", 0.3506, 0.9743, 0.8197], ["O", 0.1426, 0.8026, 0.664], ["O", 0.9451, 0.4726, 0.9567], ["Si", 0.8022, 0.3295, 0.9451], ["O", 0.5572, 0.0371, 0.843], ["Lu", 0.4802, 0.6538, 0.8162], ["O", 0.4304, 0.5381, 0.9216], ["Lu", 0.4237, 0.3292, 0.9348], ["O", 0.1558, 0.4404, 0.9166], ["Lu", 0.1603, 0.1451, 0.7491], ["O", 0.5621, 0.5145, 0.7941], ["O", 0.8509, 0.6855, 0.9568], ["Si", 0.1199, 0.8654, 0.7597], ["Lu", 0.5136, 0.6549, 0.6858], ["O", 0.3911, 0.1568, 0.7926], ["Lu", 0.9952, 0.6299, 0.6941], ["O", 0.1838, 0.6596, 0.7102], ["Lu", 0.4359, 0.087, 0.7498], ["O", 0.933, 0.3921, 0.7172], ["O", 0.774, 0.6385, 0.7573], ["Lu", 0.3912, 0.4698, 0.7528], ["O", 0.7856, 0.6199, 0.8885], ["O", 0.4894, 0.4833, 0.6619], ["O", 0.5941, 0.5928, 0.8578], ["O", 0.6419, 0.0241, 0.8929], ["Lu", 0.9941, 0.3894, 0.8862], ["O", 0.2057, 0.2175, 0.8424], ["O", 0.2461, 0.3714, 0.9611], ["O", 0.3988, 0.1414, 0.8542], ["Si", 0.1419, 0.1504, 0.6737], ["Lu", 0.2796, 0.7052, 0.7524], ["O", 0.9338, 0.172, 0.9012], ["Lu", 0.7457, 0.2353, 0.6921], ["O", 0.5386, 0.017, 0.7816], ["O", 0.5738, 0.5291, 0.7192], ["O", 0.1498, 0.3374, 0.7402], ["O", 0.2148, 0.98, 0.7343], ["Lu", 0.0876, 0.2127, 0.931], ["O", 0.1997, 0.8642, 0.9564], ["Si", 0.35, 0.0075, 0.9468], ["O", 0.5049, 0.0158, 0.6631], ["Lu", 0.767, 0.0072, 0.9284], ["O", 0.3035, 0.6727, 0.8279], ["O", 0.8041, 0.0761, 0.8407], ["O", 0.7095, 0.7851, 0.7954], ["O", 0.0125, 0.0166, 0.6571], ["Si", 0.2914, 0.5142, 0.9383], ["Lu", 0.4366, 0.3077, 0.824], ["Si", 0.6528, 0.4886, 0.8732], ["O", 0.6484, 0.3824, 0.8478], ["O", 0.0063, 0.487, 0.663], ["Lu", 0.1453, 0.4522, 0.698], ["O", 0.804, 0.0585, 0.7802], ["Lu", 0.0177, 0.7057, 0.9274], ["O", 0.4788, 0.9951, 0.9603], ["Si", 0.7209, 0.6448, 0.791], ["O", 0.0693, 0.1087, 0.7061], ["O", 0.0226, 0.5911, 0.8901], ["Si", 0.1485, 0.554, 0.819], ["Si", 0.6583, 0.9874, 0.8592], ["O", 0.5791, 0.2203, 0.7184], ["O", 0.4402, 0.8934, 0.7287], ["O", 0.5592, 0.3785, 0.8987], ["Lu", 0.7128, 0.1513, 0.8061], ["O", 0.2404, 0.8561, 0.7796], ["O", 0.0322, 0.706, 0.7476], ["Lu", 0.4968, 0.3278, 0.6937], ["O", 0.296, 0.1676, 0.6657], ["O", 0.3159, 0.4206, 0.8052], ["Lu", 0.933, 0.2588, 0.7529], ["O", 0.55, 0.4924, 0.9654], ["O", 0.7783, 0.0881, 0.7223], ["Lu", 0.6257, 0.911, 0.7536], ["O", 0.6654, 0.83, 0.9595], ["O", 0.3798, 0.0534, 0.9123], ["O", 0.0581, 0.8591, 0.8968], ["O", 0.0662, 0.1983, 0.7938], ["O", 0.8166, 0.1946, 0.9582], ["O", 0.8297, 0.1416, 0.6621], ["Lu", 0.8361, 0.9836, 0.689], ["O", 0.1276, 0.5337, 0.7828], ["O", 0.8344, 0.6808, 0.6988], ["O", 0.1565, 0.3018, 0.6633]]}, "definitions": "The barrier for holes is the channel's valence edge less the insulator's, and that for electrons is the insulator's conduction edge less the channel's. By our own rule, the glass's valence edge passes over one filled level for every 20 anions, which in oxides usually puts it 0.2 to 0.7 eV under the highest, and with nitrogen can put it further. Its conduction edge passes over up to as many empty levels that are spread over fewer than ten atoms.", "run_times": ["r²SCAN and HSE06 on the channel's crystal (4 atoms): 11 s on 16 vCPUs (Intel Xeon).", "melt, quench and vibrations of the glass with PET-MAD, 6 runs (106 atoms): 915 to 2,769 s each on 4 vCPUs (AMD EPYC, Intel Xeon).", "r²SCAN relaxation of the glass in the DFT code, 6 runs (106 atoms): 252 to 762 s each on 16 vCPUs (AMD EPYC, Intel Xeon).", "levels of the glass in the DFT code, once with HSE06 and twice with dielectric-dependent PBE0, 6 runs (106 atoms): 599 to 794 s each on 16 vCPUs (Intel Xeon).", "melt and quench of the insulator on the channel with PET-MAD, 10 runs (283 atoms): 1,210 to 1,611 s each on 16 vCPUs (AMD EPYC).", "r²SCAN relaxation of the stack in the DFT code, 10 runs (373 atoms): 487 to 1,482 s each on 16 vCPUs (AMD EPYC, Intel Xeon)."]}